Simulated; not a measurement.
{"formula": "C28H36N12", "space_group": "P-1", "property": "Bader charges", "method": {"name": "r²SCAN+rVV10, with Bader's analysis of the density", "program": "our DFT code", "known_error": "In our tests on over 100 crystals, our DFT code's and VASP's mean charges of an element differed by 0.01 e in the median, and by about 0.3 e at most, in perchlorates, where our DFT code's match a calculation with all the electrons."}, "notes": ["Sites are numbered by element in the order of the structure's list, and are given only where an element's atoms differ by 0.05 e or more.", "A Bader charge is not an oxidation state: in a salt it's usually smaller, and in an alloy it also counts how the atoms share the space.", "Our own script averages the atoms' charges, and gives any maximum of the density on a bond between two like atoms of a non-metal or metalloid to those atoms.", "The remaining notes are on the crystal's structure and ground state.", "In a crystal of molecules, the gap in r²SCAN+rVV10 was typically 35 to 45% narrower than by G₀W₀ in our tests."], "structure": {"cell": {"a": 8.75, "b": 9.46, "c": 9.603, "alpha": 107.44, "beta": 92.15, "gamma": 115.95}, "sites": [["C", "2i", 0.0041, 0.2277, 0.4042], ["C", "2i", 0.1524, 0.3283, 0.0124], ["C", "2i", 0.1665, 0.3636, 0.883], ["C", "2i", 0.171, 0.3936, 0.4601], ["C", "2i", 0.1995, 0.7151, 0.7114], ["C", "2i", 0.268, 0.2799, 0.06], ["C", "2i", 0.2734, 0.8931, 0.4088], ["C", "2i", 0.2733, 0.9395, 0.1491], ["C", "2i", 0.292, 0.8893, 0.5635], ["C", "2i", 0.2971, 0.3497, 0.8102], ["C", "2i", 0.2966, 0.7809, 0.2898], ["C", "2i", 0.2993, 0.8062, 0.1558], ["C", "2i", 0.3174, 0.6336, 0.6935], ["C", "2i", 0.3188, 0.3729, 0.6629], ["H", "2i", -0.0048, 0.1548, 0.2876], ["H", "2i", 0.0054, 0.1509, 0.469], ["H", "2i", 0.0539, 0.3354, 0.0751], ["H", "2i", 0.0803, 0.3984, 0.8348], ["H", "2i", 0.0815, 0.6306, 0.7386], ["H", "2i", 0.1496, 0.4888, 0.4335], ["H", "2i", 0.2622, 0.8348, 0.8075], ["H", "2i", 0.2744, 0.38, 0.4045], ["H", "2i", 0.2625, 0.2456, 0.1587], ["H", "2i", 0.2733, 0.2477, 0.5789], ["H", "2i", 0.3109, 1.0095, 0.6439], ["H", "2i", 0.2772, 0.9706, 0.0489], ["H", "2i", 0.3206, 0.6829, 0.3052], ["H", "2i", 0.3276, 0.7308, 0.0616], ["H", "2i", 0.383, 0.6618, 0.8052], ["H", "2i", 0.422, 0.6906, 0.6358], ["H", "2i", 0.4102, 0.8802, 0.5855], ["H", "2i", 0.4589, 0.4416, 0.6641], ["N", "2i", 0.1481, 0.7452, 0.5807], ["N", "2i", 0.2233, 0.4514, 0.6218], ["N", "2i", 0.2453, 0.016, 0.3936], ["N", "2i", 0.244, 0.0387, 0.2634], ["N", "2i", 0.3913, 0.2697, 0.9868], ["N", "2i", 0.4068, 0.3061, 0.8632]], "relaxed_in": "r²SCAN+rVV10", "starting_structure": "a measured one from the Crystallography Open Database"}, "values": {"mean_charges_e": {"C": 0.29, "H": 0.05, "N": -0.82}, "charges_of_unlike_sites_e": {"C1": 0.34, "C2": -0.04, "C3": -0.03, "C4": 0.34, "C5": 0.35, "C6": 0.52, "C7": 0.54, "C8": 0.53, "C9": 0.36, "C10": 0.54, "C11": -0.03, "C12": -0.03, "C13": 0.35, "C14": 0.35, "H1": 0.0, "H2": 0.04, "H3": 0.06, "H4": 0.09, "H5": 0.01, "H6": 0.05, "H7": -0.02, "H8": -0.01, "H9": 0.11, "H10": 0.11, "H11": 0.04, "H12": 0.08, "H13": 0.09, "H14": 0.11, "H15": 0.05, "H16": 0.0, "H17": 0.03, "H18": 0.01, "N1": -1.06, "N2": -1.09, "N3": -0.7, "N4": -0.7, "N5": -0.7, "N6": -0.69}, "mean_basin_volumes_Å3": {"C": 9.1, "H": 6.6, "N": 13.3}}, "ground_state": {"method": "r²SCAN+rVV10", "program": "our DFT code", "energy_above_hull_meV_per_atom": 267, "magnetic_order": "none"}, "notes_on_the_results": {"notes": ["The basins leave out 2% of the cell, where the density is under 0.001 electrons per bohr³."]}, "run_times": {"this_property": ["Our DFT code, r²SCAN+rVV10 single point with Bader charges (76 atoms, 64 k-points): 23 s on 16 vCPUs (AMD EPYC)."]}}